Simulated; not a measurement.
{"formula": "LiZnGe", "space_group": "P-6m2", "property": "plasma frequency and Fermi velocity", "method": {"name": "r²SCAN", "program": "The DFT code and BoltzTraP2 26.3.1", "known_error": "In our tests on 28 metals, its plasma frequencies missed the measured ones by 13% in the median and were mostly too high, most of all in the magnets Fe and FeSn, at 1.7 and 2.6 times the measured."}, "notes": ["BoltzTraP2 interpolated the bands from 120 irreducible k-points. The sums over the Fermi surface are at 300 K, without spin–orbit coupling. The plasma frequency is Drude's, unscreened. All electrons are taken to have one mean free path λ, which isn't calculated. Correlations that make electrons heavier are left out."], "structure": {"cell": {"a": 4.23, "c": 9.344}, "sites": [["Li", "1a", 0, 0, 0], ["Li", "2g", 0, 0, 0.3334], ["Zn", "1d", "1/3", "2/3", 0.5], ["Zn", "2i", "2/3", "1/3", 0.2065], ["Ge", "1f", "2/3", "1/3", 0.5], ["Ge", "2h", "1/3", "2/3", 0.1356]], "relaxed_in": "r²SCAN", "starting_structure": "a measured one from the Crystallography Open Database"}, "values": {"plasma_frequency_eV": 3.98, "rms_fermi_velocity_1e5_m_per_s": 8.03, "resistivity_times_mean_free_path_1e-16_ohm_m2": 25.5, "lowest_plasma_frequency_eV": 2.46, "highest_plasma_frequency_eV": 4.55, "resistivity_times_mean_free_path_along_best_axis_1e-16_ohm_m2": 20.0, "resistivity_times_mean_free_path_along_worst_axis_1e-16_ohm_m2": 57.5}, "ground_state": {"method": "r²SCAN", "program": "dft", "energy_above_hull_meV_per_atom": 0, "magnetic_order": "none"}, "notes_on_the_results": {"notes": ["The plasma frequency is 4.55 eV in the ab plane and 2.46 along c, with a root mean square of 3.98. On their own k-mesh, these sums have 0.15 states per eV and atom at the Fermi level.", "The resistivity times λ is 20.0 × 10⁻¹⁶ Ω m² in the ab plane and 57.5 along c, with a harmonic mean of 25.5."]}, "run_times": {"this_property": ["r²SCAN single point with band energies, 2 runs (9 atoms, 405 k-points): 16 s (bands at 48 k-points) and 16 s (bands at 120 k-points) on 4 vCPUs (AMD EPYC).", "r²SCAN single point with band energies (9 atoms, 405 k-points, bands at 320 k-points): 17 s on 16 vCPUs (AMD EPYC).", "BoltzTraP2, band interpolation and Boltzmann transport, 2 runs (9 atoms): 5 s (6 bands, 48 irreducible k-points) and 5 s (7 bands, 120 irreducible k-points) on 4 vCPUs (AMD EPYC).", "Together these used 7.3 vCPU-minutes."]}}